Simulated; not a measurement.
{"formula": "C35H30BrFN4O4", "space_group": "P1", "property": "effective masses", "method": {"name": "r²SCAN+rVV10 without spin–orbit coupling or phonons, as the bare bands' conductivity masses, averaged over each edge's carriers at 300 K", "program": "The DFT code and BoltzTraP2 26.3.1"}, "notes": ["A carrier's mass is the harmonic mean over directions.", "The distance to the next band is the least at one k-point, among the states within 0.1 eV of the edge.", "A density-of-states mass gives the effective density of states at 300 K, and can lie under the conductivity mass where a band isn't parabolic.", "Values are capped at 50 mₑ. A heavier mass is only rough, and the interpolation's noise can make it far too light.", "Coordinates of k are in the reciprocal axes of the conventional cell.", "The remaining notes are on the crystal's structure and ground state.", "In a crystal of molecules, the gap in r²SCAN+rVV10 was typically 35 to 45% narrower than by G₀W₀ in our tests."], "caution": "The crystal's structure or ground state is in some doubt; see the notes after the results.", "structure": {"cell": {"a": 8.289, "b": 9.558, "c": 11.259, "alpha": 109.7, "beta": 95, "gamma": 111.38}, "sites": [["C", "1a", 0, 0, 0], ["C", "1a", -0.016, 0.4715, 0.4746], ["C", "1a", 0.0072, 0.9641, 0.1097], ["C", "1a", 0.0265, 0.4666, 0.8912], ["C", "1a", 0.0682, 0.3314, 0.8544], ["C", "1a", 0.1157, 0.2533, 0.5004], ["C", "1a", 0.138, 0.6116, 0.8839], ["C", "1a", 0.1351, 0.4706, 0.4301], ["C", "1a", 0.1826, 0.1367, 0.5129], ["C", "1a", 0.1859, 0.084, 0.6253], ["C", "1a", 0.1996, 0.3599, 0.4422], ["C", "1a", 0.2215, 0.3445, 0.8106], ["C", "1a", 0.2693, -0.0404, 0.5783], ["C", "1a", 0.2946, 0.6269, 0.8414], ["C", "1a", 0.2984, 0.7535, 0.2628], ["C", "1a", 0.2976, 0.2209, 0.7604], ["C", "1a", 0.3335, 0.4916, 0.8056], ["C", "1a", 0.3812, 0.6592, 0.196], ["C", "1a", 0.3873, 0.8717, 0.3875], ["C", "1a", 0.4416, 0.2186, 0.9568], ["C", "1a", 0.4783, 0.3264, 0.7388], ["C", "1a", 0.5171, 0.2448, 0.2317], ["C", "1a", 0.551, 0.685, 0.253], ["C", "1a", 0.5573, 0.8994, 0.4452], ["C", "1a", 0.5892, 0.0081, 0.1247], ["C", "1a", 0.5928, 0.1671, 0.123], ["C", "1a", 0.6397, 0.8066, 0.3766], ["C", "1a", 0.6285, 0.6087, 0.7494], ["C", "1a", 0.7576, 0.7334, 0.8777], ["C", "1a", 0.7653, 0.6978, 0.9876], ["C", "1a", 0.7787, 0.2791, 0.1233], ["C", "1a", 0.8761, 0.8853, 0.8845], ["C", "1a", 0.8902, 0.8128, 0.1027], ["C", "1a", 0.8986, 0.3676, 0.5328], ["C", "1a", 0.9663, 0.2598, 0.5465], ["H", "1a", -0.0192, 0.2176, 0.8585], ["H", "1a", 0.091, 0.1178, 0.0045], ["H", "1a", 0.102, 0.0532, 0.2005], ["H", "1a", 0.1039, 0.7156, 0.9127], ["H", "1a", 0.1663, 0.7352, 0.2195], ["H", "1a", 0.2013, 0.5548, 0.3871], ["H", "1a", 0.2914, 0.0168, 0.7954], ["H", "1a", 0.3176, 0.3575, 0.4086], ["H", "1a", 0.314, 0.5654, 0.0991], ["H", "1a", 0.3814, 0.7409, 0.8374], ["H", "1a", 0.3833, 0.1576, 0.2231], ["H", "1a", 0.4529, 0.9231, 0.1131], ["H", "1a", 0.5136, 0.3571, 0.2305], ["H", "1a", 0.5735, 0.668, 0.6998], ["H", "1a", 0.6124, 0.6094, 0.1997], ["H", "1a", 0.5996, 0.2734, 0.325], ["H", "1a", 0.6211, 0.9927, 0.5426], ["H", "1a", 0.643, -0.0489, 0.0467], ["H", "1a", 0.6698, 0.0318, 0.2172], ["H", "1a", 0.6733, 0.581, 0.9841], ["H", "1a", 0.6989, 0.5515, 0.6858], ["H", "1a", 0.7743, 0.8315, 0.4201], ["H", "1a", 0.7894, 0.3998, 0.134], ["H", "1a", 0.7815, 0.3689, 0.568], ["H", "1a", 0.8131, 0.2232, 0.0332], ["H", "1a", 0.8748, 0.2921, 0.2035], ["H", "1a", 0.8717, 0.9132, 0.7987], ["H", "1a", 0.8946, 0.7847, 0.1883], ["H", "1a", 0.9012, 0.1796, 0.5927], ["H", "1a", 0.9057, 0.4579, 0.9241], ["O", "1a", 0.2956, 0.8758, 0.6316], ["O", "1a", 0.4679, 0.1107, -0.0028], ["O", "1a", 0.5137, 0.3676, 0.0117], ["O", "1a", 0.5906, 0.2787, 0.7038], ["N", "1a", 0.2517, 0.067, 0.4255], ["N", "1a", 0.3044, -0.0365, 0.4635], ["N", "1a", 0.3161, 0.1366, 0.8419], ["N", "1a", 0.4816, 0.477, 0.7605], ["Br", "1a", 0.8865, 0.6152, 0.4537], ["F", "1a", 0.0153, 0.0021, 0.6382]], "relaxed_in": "r²SCAN+rVV10", "starting_structure": "a measured one from the Crystallography Open Database"}, "values": {"electron_mass_mₑ": 6.1, "electron_masses_by_direction_mₑ": {"along b": 2.1, "at 13° from the normal to the bc plane": "over 50", "normal to the ab plane": "over 50"}, "electron_density_of_states_mass_mₑ": 7.5, "effective_density_of_conduction_states_at_300_K_per_cm3": 5.2e+20, "conduction_bottom_at": "zone-boundary point k = (0.5, 0, −0.5)", "distance_to_the_next_conduction_band_eV": 1.07, "hole_mass_mₑ": 22, "hole_masses_by_direction_mₑ": {"at 4° from a": 8.4, "at 16° from [111]": "over 50", "at 13° from [01−1]": "over 50"}, "hole_density_of_states_mass_mₑ": 9.8, "effective_density_of_valence_states_at_300_K_per_cm3": 7.7e+20, "valence_top_at": "zone-boundary point k = (0.5, 0, −0.5)", "distance_to_the_next_valence_band_eV": 0.24}, "ground_state": {"method": "r²SCAN+rVV10", "program": "dft", "energy_above_hull_meV_per_atom": 239, "magnetic_order": "none"}, "notes_on_the_results": {"notes": ["Electrons, whose edge lies at the zone-boundary point k = (0.5, 0, −0.5): 2.11 mₑ along b, 75 at 13° from the normal to the bc plane and 1500 normal to the ab plane, with a harmonic mean of 6.14. Their density-of-states mass, with all bands and valleys, is 7.51 mₑ. At the edge's own wavevector, the next band lies 1.26 eV higher. Among the states within 0.1 eV of the edge, that vertical distance falls to about 1.07 eV.", "Holes, whose edge lies at the zone-boundary point k = (0.5, 0, −0.5): 8.45 mₑ at 4° from a, 57 at 16° from [111] and 300 at 13° from [01−1], with a harmonic mean of 21.6. Their density-of-states mass, with all bands and valleys, is 9.77 mₑ. At the edge's own wavevector, the next band lies 0.30 eV lower. Among the states within 0.1 eV of the edge, that vertical distance falls to about 0.24 eV.", "The remaining notes are on the crystal's structure and ground state.", "The crystal's relaxation moved far from the starting structure.", "Its volume ends 8% smaller than in the measured structure from which it began. The calculation leaves out thermal and zero-point expansion."], "on_the_method": {"known_error": "We have no test on crystals of molecules or on bands as narrow as its electrons' and holes', whose masses depend strongly on the functional, and whose real carriers often hop as small polarons."}}, "run_times": {"this_property": ["r²SCAN+rVV10 single point with band energies, 4 runs (75 atoms, 18 k-points): from 38 s (bands at 42 k-points) to 6.0 min (bands at 274 k-points) on 16 vCPUs (Intel Xeon), summing to 18 min.", "BoltzTraP2, band interpolation and Boltzmann transport (75 atoms, 3 bands, 284 irreducible k-points): 2 s on 4 vCPUs (Intel Xeon).", "Together these used 4.7 vCPU-hours."]}}